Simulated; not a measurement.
{"formula": "LiBr·H2O", "space_group": "Cmcm", "property": "barrier to an ion's migration", "of": {"ion": "Li", "charge": 1, "mechanism": "vacancy", "path": "the easiest"}, "method": {"name": "a search for hops in the learned potential PET-MAD, which gave no path to be calculated in r²SCAN", "program": "UPET 0.3.1 and ASE 3.30", "known_error": "For vacancies of singly charged cations in eleven crystals in our tests, plain r²SCAN missed measured barriers by 0.1 eV on average, and at worst by 0.3 eV."}, "notes": ["Within one search, any second potential only recalculates the energies, with no atom moved, and its figures aren't given here.", "The remaining notes are on the crystal's structure and ground state.", "The gap in r²SCAN is typically 20 to 30% too narrow, by our tests."], "values": {"barrier_eV": null}, "structure": {"cell": {"a": 8.062, "b": 7.97, "c": 7.898}, "sites": [["Li", "4a", 0, 0, 0], ["Li", "4c", 0, 0.3068, 0.25], ["O", "8f", 0, 0.2573, -0.0013], ["H", "16h", 0.0946, 0.3056, 0.5614], ["Br", "8g", 0.2432, 0.0258, 0.25]], "relaxed_in": "r²SCAN", "starting_structure": "a measured one from the Crystallography Open Database"}, "ground_state": {"method": "r²SCAN", "program": "dft", "energy_above_hull_meV_per_atom": 0, "magnetic_order": "none"}, "notes_on_the_results": {"notes": ["No barrier is given, since in the learned potential PET-MAD the atoms round the vacancy rearrange too far for it to be followed from site to site. That rests on structures that the potential relaxed and DFT didn't."]}, "run_times": {"this_property": ["The learned potential PET-MAD, relaxations and nudged elastic bands for a vacancy's hops, unfinished (79 atoms): 3.0 min on 16 vCPUs (AMD EPYC)."]}}